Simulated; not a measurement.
{"formula": "Ba3VO6", "space_group": "Cmc2_1", "property": "band gap", "method": {"name": "HSE06, without phonons or spin–orbit coupling", "program": "dft", "known_error": "We have no test on such magnets, and in our tests on 44 magnetic insulators of 3d metals HSE06 missed the measured gap by 0.7 eV on average."}, "notes": ["The least direct gap is taken within one spin.", "Coordinates of k are in the reciprocal axes of the conventional cell.", "The remaining notes are on the crystal's structure and ground state.", "r²SCAN can choose the wrong magnetic order, or give one to a crystal that really has none."], "caution": "The crystal's structure or ground state is in some doubt; see the notes after the results.", "structure": {"cell": {"a": 10.477, "b": 13.16, "c": 5.738}, "sites": [["Ba", "4a", 0, 0.107, 0], ["Ba", "8b", 0.1944, 0.3898, 0.0291], ["V", "4a", 0, 0.3044, 0.5707], ["O", "4a", 0, 0.295, 0.2711], ["O", "4a", 0, 0.4274, 0.6685], ["O", "8b", 0.1314, 0.2468, 0.6913], ["O", "8b", 0.1617, 0.0075, 0.267]], "relaxed_in": "r²SCAN", "starting_structure": "a calculated one from the Alexandria database"}, "values": {"band_gap_eV": 1.12, "gap_type": "indirect, but nearly direct", "valence_top_at": "zone-boundary point k = (0, 1, 0.5)", "conduction_bottom_at": "zone-boundary point k = (0, 0, 0.5)", "least_direct_gap_eV": 1.13, "least_direct_gap_at": "zone-boundary point k = (0, 0, 0.5)", "sizes_of_the_largest_moments_within_atomic_spheres_μB": {"O": 0.52}}, "ground_state": {"method": "r²SCAN", "program": "dft", "energy_above_hull_meV_per_atom": 99, "band_gap_eV": 0.59, "magnetic_order": "ferromagnetic", "kind_of_order_is_decided_in_this_method": false}, "notes_on_the_results": {"notes": ["Both edges belong to the minority spin.", "The remaining notes are on the crystal's structure and ground state.", "The magnetic order is undecided, since the lowest states are too close to rank with confidence.", "A distortion to a lower symmetry strains the crystal by up to 0.4% and shifts atoms by up to 0.10 Å, which is averaged out in the structure that is given."]}, "run_times": {"this_property": ["HSE06 single point with band energies (20 atoms, 18 k-points, bands at 3 k-points, spin-polarised): 80 s on 16 vCPUs (AMD EPYC)."]}}